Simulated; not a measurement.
{"formula": "YTaGe", "space_group": "I4/mmm", "property": "a calculation that gave no result", "of": {"calculation": "magnetocrystalline anisotropy", "settings": {"functional": "r2SCAN", "self-consistent": false}}, "method": {"name": "magnetocrystalline anisotropy, for the crystal as relaxed in r²SCAN", "program": "dft"}, "notes": ["The remaining notes are on the crystal's structure and ground state.", "r²SCAN can give a metal moments that are too large, or that the real one lacks, and can choose the wrong order."], "caution": "The crystal's structure or ground state is in some doubt; see the notes after the results.", "structure": {"cell": {"a": 4.001, "c": 15.821}, "sites": [["Y", "4e", 0, 0, 0.1752], ["Ta", "4c", 0, 0.5, 0], ["Ge", "4e", 0, 0, 0.3771]], "relaxed_in": "r²SCAN", "starting_structure": "a calculated one from the Alexandria database"}, "ground_state": {"method": "r²SCAN", "program": "dft", "energy_above_hull_meV_per_atom": 37, "magnetic_order": "antiferromagnetic"}, "notes_on_the_results": {"notes": ["The anisotropy is not settled, since the spins' response to spin–orbit coupling could not be solved.", "The remaining notes are on the crystal's structure and ground state.", "Another structure of this formula, one from OQMD in space group P4/nmm, lies 32 meV per atom below the crystal."]}, "run_times": {"this_calculation": ["r²SCAN single point with force-theorem magnetic anisotropy, stopped by an error (12 atoms, 243 k-points, spin-polarised): 23 s on 16 vCPUs (AMD EPYC)."]}}